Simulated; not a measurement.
{"series": "Pt adatoms on bare faces of compounds and semiconductors", "what_changes": "the substrate", "about": "These values are gathered from the members' own records, and the series may have further members that aren't given here. A pair of members is compared in the methods that have both. The methods disagree on it if two put it in opposite orders, each by more than any stated margin, and it's otherwise too close to tell if one is within that margin. Signs are counted likewise. A percentage is null where the mean size is within the margin. Agreement between methods doesn't show that they're right.", "quantities": [{"quantity": "barrier for hopping, in the easiest direction, in eV", "methods_and_checks": ["Plane-wave PAW in the DFT code. Sites and paths were searched on a learned potential that was corrected to each member's first method, and were converged in every semilocal one, while any hybrid's values are single points. A barrier for hopping is the highest saddle on the lowest route that was found from the adatom's lowest site to a copy of it, less that site's energy. On flat faces, mostly of metals, r²SCAN+rVV10's barriers have a median error of 26% against 87 measurements, which misses our mark of 20%. Only 9 of them weren't on metals."], "members": [{"member": "bare AlN(10-10)", "note": "Its own record lists a doubt.", "r²SCAN+rVV10": 0.699, "rev-vdW-DF2": 0.723, "PBEsol": 0.645, "HSE06": 0.732}, {"member": "bare GaAs(110)", "note": "Its own record lists a doubt.", "r²SCAN+rVV10": 0.541, "rev-vdW-DF2": 0.523, "PBEsol": 0.602, "HSE06": 0.516}, {"member": "bare GaN(10-10)", "r²SCAN+rVV10": 0.868, "rev-vdW-DF2": 0.894, "PBEsol": 0.793, "HSE06": 0.923}, {"member": "bare MgO(100)", "rev-vdW-DF2": 0.968, "PBEsol": 1.009}, {"member": "bare NiAl(110)", "r²SCAN+rVV10": 0.549, "rev-vdW-DF2": 0.487, "RPBE": 0.451}, {"member": "bare NiSi(010), in the setting Pnma, whose b is the shortest axis", "note": "Its own record lists a doubt.", "r²SCAN+rVV10": 0.784, "rev-vdW-DF2": 0.648, "RPBE": 0.544}, {"member": "bare RuAl(110)", "note": "Its own record lists a doubt.", "rev-vdW-DF2": 0.534, "r²SCAN+rVV10": 0.612, "RPBE": 0.519}, {"member": "bare TaC(100)", "r²SCAN+rVV10": 0.374, "rev-vdW-DF2": 0.372, "RPBE": 0.319}, {"member": "bare TiC(100)", "r²SCAN+rVV10": 0.461, "rev-vdW-DF2": 0.397, "RPBE": 0.411}, {"member": "bare TiN(100)", "note": "Its own record lists a doubt.", "r²SCAN+rVV10": 0.103, "rev-vdW-DF2": 0.058, "RPBE": 0.145}, {"member": "bare TiN(111), ending in Ti", "note": "Its own record lists a doubt.", "rev-vdW-DF2": 0.257, "r²SCAN+rVV10": 0.271, "RPBE": 0.234}, {"member": "bare WC(0001), ending in W", "r²SCAN+rVV10": 0.709, "rev-vdW-DF2": 0.646, "RPBE": 0.605}, {"member": "bare ZrN(100)", "note": "Its own record lists a doubt.", "r²SCAN+rVV10": 0.259, "rev-vdW-DF2": 0.21, "RPBE": 0.336}, {"member": "bare anatase TiO₂(101)", "note": "Its own record lists a doubt.", "r²SCAN+rVV10": 1.057, "rev-vdW-DF2": 1.054, "PBEsol": 0.989, "HSE06": 0.7}, {"member": "bare cubic TaN(100), distorted", "note": "Its own record lists a doubt, and the adatom is only metastable on the surface.", "rev-vdW-DF2": 0.261, "r²SCAN+rVV10": 0.268}, {"member": "bare monoclinic HfO₂(-111)", "note": "Its own record lists a doubt, and the adatom is only metastable on the surface. A rearranged structure has an adsorption energy of -3.95 eV in r²SCAN+rVV10.", "r²SCAN+rVV10": 0.899, "rev-vdW-DF2": 0.738, "PBEsol": 1.096, "HSE06": 0.92}, {"member": "bare rutile TiO₂(110)", "r²SCAN+rVV10": 0.39, "rev-vdW-DF2": 0.447, "PBEsol": 0.36, "HSE06": 0.399}, {"member": "bare tetragonal W₂N(001), of the β-Mo₂N type", "note": "Its own record lists a doubt.", "rev-vdW-DF2": 1.622, "r²SCAN+rVV10": 1.577, "RPBE": 1.48}, {"member": "bare wurtzite ZnO(10-10)", "note": "Its own record lists a doubt, and the adatom is only metastable on the surface. A rearranged structure has an adsorption energy of -3.58 eV in r²SCAN+rVV10.", "r²SCAN+rVV10": 0.527, "rev-vdW-DF2": 0.432, "PBEsol": 0.295, "HSE06": 0.775}, {"member": "bare α-Al₂O₃(0001)", "note": "Its own record lists a doubt.", "r²SCAN+rVV10": 0.543, "rev-vdW-DF2": 0.591, "PBEsol": 0.608, "HSE06": 0.558}, {"member": "bare β-Mo₂N(001)", "note": "Its own record lists a doubt.", "rev-vdW-DF2": 1.717, "r²SCAN+rVV10": 1.67, "RPBE": 1.591}, {"member": "bare β-Si₃N₄(0001)", "r²SCAN+rVV10": 2.29, "rev-vdW-DF2": 2.208, "PBEsol": 2.505, "HSE06": 2.031}, {"member": "bare θ-TaN(0001), ending in Ta", "note": "Its own record lists a doubt.", "rev-vdW-DF2": 0.552, "r²SCAN+rVV10": 0.545, "RPBE": 0.5}], "agreement": {"margin": 0.02, "all methods": {"on_each_member's_sign": {"agree": 23, "disagree": 0}, "on_each_pair's_order": {"agree": 209, "disagree": 15, "too_close_to_tell": 16}}, "r²SCAN+rVV10 against rev-vdW-DF2": {"on_each_member's_sign": {"agree": 22, "disagree": 0}, "on_each_pair's_order": {"agree": 208, "disagree": 4, "too_close_to_tell": 19}, "mean_difference": 0.0284, "mean_absolute_difference_as_percent_of_the_mean_size": 7.4, "mean_absolute_difference_in_changes_between_members_as_percent_of_their_mean_size": 12.9}, "RPBE against rev-vdW-DF2": {"on_each_member's_sign": {"agree": 12, "disagree": 0}, "on_each_pair's_order": {"agree": 62, "disagree": 1, "too_close_to_tell": 3}, "mean_difference": -0.0304, "mean_absolute_difference_as_percent_of_the_mean_size": 10.9, "mean_absolute_difference_in_changes_between_members_as_percent_of_their_mean_size": 16.8}, "PBEsol against rev-vdW-DF2": {"on_each_member's_sign": {"agree": 10, "disagree": 0}, "on_each_pair's_order": {"agree": 38, "disagree": 3, "too_close_to_tell": 4}, "mean_difference": 0.0324, "mean_absolute_difference_as_percent_of_the_mean_size": 14.7, "mean_absolute_difference_in_changes_between_members_as_percent_of_their_mean_size": 36.4}, "HSE06 against rev-vdW-DF2": {"on_each_member's_sign": {"agree": 9, "disagree": 0}, "on_each_pair's_order": {"agree": 26, "disagree": 7, "too_close_to_tell": 3}, "mean_difference": -0.00622, "mean_absolute_difference_as_percent_of_the_mean_size": 15.5, "mean_absolute_difference_in_changes_between_members_as_percent_of_their_mean_size": 41.4}}}, {"quantity": "barrier for hopping, in any other direction, in eV", "methods_and_checks": ["Plane-wave PAW in the DFT code. Sites and paths were searched on a learned potential that was corrected to each member's first method, and were converged in every semilocal one, while any hybrid's values are single points. A barrier for hopping is the highest saddle on the lowest route that was found from the adatom's lowest site to a copy of it, less that site's energy. On flat faces, mostly of metals, r²SCAN+rVV10's barriers have a median error of 26% against 87 measurements, which misses our mark of 20%. Only 9 of them weren't on metals."], "members": [{"member": "bare AlN(10-10)", "note": "Its own record lists a doubt.", "r²SCAN+rVV10": 1.625, "rev-vdW-DF2": 1.449, "PBEsol": 1.578, "HSE06": 1.748}, {"member": "bare GaAs(110)", "note": "Its own record lists a doubt.", "r²SCAN+rVV10": 0.885, "rev-vdW-DF2": 0.775, "PBEsol": 0.995, "HSE06": 1.017}, {"member": "bare GaN(10-10)", "r²SCAN+rVV10": 1.481, "rev-vdW-DF2": 1.386, "PBEsol": 1.442, "HSE06": 1.683}, {"member": "bare NiSi(010), in the setting Pnma, whose b is the shortest axis", "note": "Its own record lists a doubt.", "r²SCAN+rVV10": 2.439, "rev-vdW-DF2": 2.168, "RPBE": 2.018}, {"member": "bare anatase TiO₂(101)", "note": "Its own record lists a doubt.", "r²SCAN+rVV10": 1.361, "rev-vdW-DF2": 1.357, "PBEsol": 1.564, "HSE06": 0.932}, {"member": "bare cubic TaN(100), distorted", "note": "Its own record lists a doubt, and the adatom is only metastable on the surface.", "rev-vdW-DF2": 0.369, "r²SCAN+rVV10": 0.417}, {"member": "bare rutile TiO₂(110)", "r²SCAN+rVV10": 0.844, "rev-vdW-DF2": 0.73, "PBEsol": 0.696, "HSE06": 0.663}, {"member": "bare tetragonal W₂N(001), of the β-Mo₂N type", "note": "Its own record lists a doubt.", "rev-vdW-DF2": 1.749, "r²SCAN+rVV10": 1.748, "RPBE": 1.616}, {"member": "bare wurtzite ZnO(10-10)", "note": "Its own record lists a doubt, and the adatom is only metastable on the surface. A rearranged structure has an adsorption energy of -3.58 eV in r²SCAN+rVV10.", "r²SCAN+rVV10": 1.332, "rev-vdW-DF2": 1.302, "PBEsol": 1.334, "HSE06": 1.499}, {"member": "bare β-Mo₂N(001)", "note": "Its own record lists a doubt.", "rev-vdW-DF2": 1.75, "r²SCAN+rVV10": 1.722, "RPBE": 1.603}], "agreement": {"margin": 0.02, "all methods": {"on_each_member's_sign": {"agree": 10, "disagree": 0}, "on_each_pair's_order": {"agree": 40, "disagree": 3, "too_close_to_tell": 2}}, "rev-vdW-DF2 against r²SCAN+rVV10": {"on_each_member's_sign": {"agree": 10, "disagree": 0}, "on_each_pair's_order": {"agree": 44, "disagree": 0, "too_close_to_tell": 1}, "mean_difference": -0.0819, "mean_absolute_difference_as_percent_of_the_mean_size": 6.3, "mean_absolute_difference_in_changes_between_members_as_percent_of_their_mean_size": 16.0}, "PBEsol against r²SCAN+rVV10": {"on_each_member's_sign": {"agree": 6, "disagree": 0}, "on_each_pair's_order": {"agree": 13, "disagree": 1, "too_close_to_tell": 1}, "mean_difference": 0.0135, "mean_absolute_difference_as_percent_of_the_mean_size": 7.3, "mean_absolute_difference_in_changes_between_members_as_percent_of_their_mean_size": 39.6}, "HSE06 against r²SCAN+rVV10": {"on_each_member's_sign": {"agree": 6, "disagree": 0}, "on_each_pair's_order": {"agree": 13, "disagree": 2}, "mean_difference": 0.00233, "mean_absolute_difference_as_percent_of_the_mean_size": 16.4, "mean_absolute_difference_in_changes_between_members_as_percent_of_their_mean_size": 73.5}, "RPBE against r²SCAN+rVV10": {"on_each_member's_sign": {"agree": 3, "disagree": 0}, "on_each_pair's_order": {"agree": 2, "disagree": 0, "too_close_to_tell": 1}, "mean_difference": -0.224, "mean_absolute_difference_as_percent_of_the_mean_size": 11.4, "mean_absolute_difference_in_changes_between_members_as_percent_of_their_mean_size": 42.1}}}, {"quantity": "adsorption energy, in eV", "methods_and_checks": ["Plane-wave PAW in the DFT code. Sites and paths were searched on a learned potential that was corrected to each member's first method, and were converged in every semilocal one, while any hybrid's values are single points. An adsorption energy is from the clean slab and the free atom, and is negative where the atom binds. Against 26 measured adsorption energies of metal atoms, nearly all on metals, r²SCAN+rVV10's median error is 26% (0.53 eV; always guessing the measured median gives 15%), and it binds too strongly in 21. That misses our mark of 10%."], "members": [{"member": "bare AlN(10-10)", "note": "Its own record lists a doubt.", "r²SCAN+rVV10": -4.234, "rev-vdW-DF2": -4.211, "PBEsol": -4.469, "HSE06+D3(BJ)": -4.058}, {"member": "bare C54-TiSi₂(001)", "note": "Its own record lists a doubt, and the adatom is only metastable on the surface. A rearranged structure has an adsorption energy of -8.12 eV in r²SCAN+rVV10.", "r²SCAN+rVV10": -6.866, "rev-vdW-DF2": -6.673, "RPBE": -5.795}, {"member": "bare GaAs(110)", "note": "Its own record lists a doubt.", "r²SCAN+rVV10": -5.068, "rev-vdW-DF2": -5.002, "PBEsol": -5.629, "HSE06+D3(BJ)": -4.84}, {"member": "bare GaN(10-10)", "r²SCAN+rVV10": -4.079, "rev-vdW-DF2": -4.038, "PBEsol": -4.233, "HSE06+D3(BJ)": -3.81}, {"member": "bare Ge(100), with buckled dimers (p(2×2))", "note": "Its own record lists a doubt, and the adatom is only metastable on the surface. A rearranged structure has an adsorption energy of -5.71 eV in r²SCAN+rVV10.", "r²SCAN+rVV10": -5.14, "rev-vdW-DF2": -5.072, "PBEsol": -5.475, "HSE06+D3(BJ)": -4.709}, {"member": "bare InAs(110)", "note": "Its own record lists a doubt, and the adatom is only metastable on the surface. A rearranged structure has an adsorption energy of -5.21 eV in r²SCAN+rVV10.", "r²SCAN+rVV10": -4.932, "rev-vdW-DF2": -4.925, "PBEsol": -5.425, "HSE06+D3(BJ)": -4.628}, {"member": "bare InP(110)", "note": "Its own record lists a doubt, and the adatom is only metastable on the surface. A rearranged structure has an adsorption energy of -5.65 eV in r²SCAN+rVV10.", "r²SCAN+rVV10": -5.062, "rev-vdW-DF2": -5.035, "PBEsol": -5.531, "HSE06+D3(BJ)": -4.708}, {"member": "bare MgO(100)", "r²SCAN+rVV10": -2.715, "rev-vdW-DF2": -2.654, "PBEsol": -2.886, "HSE06+D3(BJ)": -2.588}, {"member": "bare NiAl(110)", "r²SCAN+rVV10": -5.698, "rev-vdW-DF2": -5.585, "RPBE": -4.727}, {"member": "bare NiSi(010), in the setting Pnma, whose b is the shortest axis", "note": "Its own record lists a doubt.", "r²SCAN+rVV10": -7.113, "rev-vdW-DF2": -6.79, "RPBE": -5.848}, {"member": "bare RuAl(110)", "note": "Its own record lists a doubt.", "rev-vdW-DF2": -5.709, "r²SCAN+rVV10": -5.842, "RPBE": -4.857}, {"member": "bare RuO₂(110)", "note": "Its own record lists a doubt.", "rev-vdW-DF2": -3.536, "r²SCAN+rVV10": -3.47, "RPBE": -2.617}, {"member": "bare Si(100), with buckled dimers (p(2×2))", "note": "Its own record lists a doubt, and the adatom is only metastable on the surface. A rearranged structure has an adsorption energy of -6.98 eV in r²SCAN+rVV10.", "r²SCAN+rVV10": -5.699, "rev-vdW-DF2": -5.553, "PBEsol": -6.207, "HSE06+D3(BJ)": -5.257}, {"member": "bare TaC(100)", "r²SCAN+rVV10": -5.071, "rev-vdW-DF2": -5.067, "RPBE": -4.163}, {"member": "bare TiC(100)", "r²SCAN+rVV10": -4.847, "rev-vdW-DF2": -4.834, "RPBE": -3.934}, {"member": "bare TiN(100)", "note": "Its own record lists a doubt.", "r²SCAN+rVV10": -4.258, "rev-vdW-DF2": -4.178, "RPBE": -3.393}, {"member": "bare TiN(111), ending in Ti", "note": "Its own record lists a doubt.", "rev-vdW-DF2": -7.113, "r²SCAN+rVV10": -7.127, "RPBE": -6.17}, {"member": "bare WC(0001), ending in W", "r²SCAN+rVV10": -6.7, "rev-vdW-DF2": -6.604, "RPBE": -5.685}, {"member": "bare ZrN(100)", "note": "Its own record lists a doubt.", "r²SCAN+rVV10": -5.269, "rev-vdW-DF2": -5.077, "RPBE": -4.37}, {"member": "bare anatase TiO₂(101)", "note": "Its own record lists a doubt.", "r²SCAN+rVV10": -3.082, "rev-vdW-DF2": -3.08, "PBEsol": -3.602, "HSE06+D3(BJ)": -2.567}, {"member": "bare cubic TaN(100), distorted", "note": "Its own record lists a doubt, and the adatom is only metastable on the surface.", "rev-vdW-DF2": -4.986, "r²SCAN+rVV10": -5.078}, {"member": "bare monoclinic HfO₂(-111)", "note": "Its own record lists a doubt, and the adatom is only metastable on the surface. A rearranged structure has an adsorption energy of -3.95 eV in r²SCAN+rVV10.", "r²SCAN+rVV10": -3.188, "rev-vdW-DF2": -3.012, "PBEsol": -3.592, "HSE06+D3(BJ)": -2.84}, {"member": "bare monoclinic ZrO₂(-111)", "note": "Its own record lists a doubt, and the adatom is only metastable on the surface. A rearranged structure has an adsorption energy of -3.94 eV in r²SCAN+rVV10.", "r²SCAN+rVV10": -3.258, "rev-vdW-DF2": -3.131, "PBEsol": -3.71, "HSE06+D3(BJ)": -3.008}, {"member": "bare rutile TiO₂(110)", "r²SCAN+rVV10": -2.568, "rev-vdW-DF2": -2.523, "PBEsol": -2.705, "HSE06+D3(BJ)": -2.272}, {"member": "bare tetragonal W₂N(001), of the β-Mo₂N type", "note": "Its own record lists a doubt.", "rev-vdW-DF2": -6.485, "r²SCAN+rVV10": -6.588, "RPBE": -5.542}, {"member": "bare wurtzite ZnO(10-10)", "note": "Its own record lists a doubt, and the adatom is only metastable on the surface. A rearranged structure has an adsorption energy of -3.58 eV in r²SCAN+rVV10.", "r²SCAN+rVV10": -3.09, "rev-vdW-DF2": -3.018, "PBEsol": -3.159, "HSE06+D3(BJ)": -2.777}, {"member": "bare α-Al₂O₃(0001)", "note": "Its own record lists a doubt.", "r²SCAN+rVV10": -2.445, "rev-vdW-DF2": -2.433, "PBEsol": -2.536, "HSE06+D3(BJ)": -2.239}, {"member": "bare β-Mo₂N(001)", "note": "Its own record lists a doubt.", "rev-vdW-DF2": -6.109, "r²SCAN+rVV10": -6.126, "RPBE": -5.13}, {"member": "bare β-Si₃N₄(0001)", "r²SCAN+rVV10": -5.592, "rev-vdW-DF2": -5.533, "PBEsol": -6.091, "HSE06+D3(BJ)": -5.28}, {"member": "bare θ-TaN(0001), ending in Ta", "note": "Its own record lists a doubt.", "rev-vdW-DF2": -7.364, "r²SCAN+rVV10": -7.507, "RPBE": -6.492}], "agreement": {"margin": 0.02, "all methods": {"on_each_member's_sign": {"agree": 30, "disagree": 0}, "on_each_pair's_order": {"agree": 416, "disagree": 8, "too_close_to_tell": 11}}, "rev-vdW-DF2 against r²SCAN+rVV10": {"on_each_member's_sign": {"agree": 30, "disagree": 0}, "on_each_pair's_order": {"agree": 419, "disagree": 2, "too_close_to_tell": 14}, "mean_difference": 0.0794, "mean_absolute_difference_as_percent_of_the_mean_size": 1.7, "mean_absolute_difference_in_changes_between_members_as_percent_of_their_mean_size": 5.0}, "PBEsol against r²SCAN+rVV10": {"on_each_member's_sign": {"agree": 15, "disagree": 0}, "on_each_pair's_order": {"agree": 100, "disagree": 2, "too_close_to_tell": 3}, "mean_difference": -0.34, "mean_absolute_difference_as_percent_of_the_mean_size": 8.5, "mean_absolute_difference_in_changes_between_members_as_percent_of_their_mean_size": 15.1}, "HSE06+D3(BJ) against r²SCAN+rVV10": {"on_each_member's_sign": {"agree": 15, "disagree": 0}, "on_each_pair's_order": {"agree": 99, "disagree": 3, "too_close_to_tell": 3}, "mean_difference": 0.305, "mean_absolute_difference_as_percent_of_the_mean_size": 7.6, "mean_absolute_difference_in_changes_between_members_as_percent_of_their_mean_size": 8.9}, "RPBE against r²SCAN+rVV10": {"on_each_member's_sign": {"agree": 14, "disagree": 0}, "on_each_pair's_order": {"agree": 90, "disagree": 0, "too_close_to_tell": 1}, "mean_difference": 0.983, "mean_absolute_difference_as_percent_of_the_mean_size": 16.7, "mean_absolute_difference_in_changes_between_members_as_percent_of_their_mean_size": 8.1}}}]}